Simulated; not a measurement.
{"series": "Capture at the levels of As_Si–F_C in 4H-SiC", "what_changes": "the charge", "about": "These values are gathered from the members' own records, and the series may have further members that aren't given here. A pair of members is compared in the methods that have both. The methods disagree on it if two put it in opposite orders, each by more than any stated margin, and it's otherwise too close to tell if one is within that margin. Signs are counted likewise. A percentage is null where the mean size is within the margin. Agreement between methods doesn't show that they're right.", "quantities": [{"quantity": "the level above the valence band, in eV", "methods_and_checks": ["DFT, in supercells of 120 to 224 sites, with the screened hybrid HSE06, r²SCAN with 1/ε∞ of exact exchange (DD-r²SCAN), the middle-range hybrid HISS and plain r²SCAN. Each has its own band edges and its own curves, along the line between the two charges' minima. A small v is a vacancy. HSE06's levels passed their lab check, missing 55 measured ones, mostly in Si, Ge and GaN, by 0.13 eV on average (10% of the gap), while HISS's and r²SCAN's failed it. HSE06's differences within a host missed by 0.14 eV, nearly their own mean size, its only three in oxides were about 0.4 eV too shallow, and no gate oxide or silicon nitride was checked."], "members": [{"member": "(+2/+1)", "note": "It lies on the hexagonal site of Si and the quasi-cubic site of C. Its own record has further notes.", "HSE06": 1.93, "DD-r²SCAN": 1.99, "HISS": 2.23, "r²SCAN": 1.48}, {"member": "(+1/0)", "note": "It lies on the hexagonal site of Si and the quasi-cubic site of C.", "HSE06": 2.45, "DD-r²SCAN": 2.68, "HISS": 2.89}]}, {"quantity": "the mean of the two charges' relaxation energies, in eV", "methods_and_checks": ["DFT, in supercells of 120 to 224 sites, with the screened hybrid HSE06, r²SCAN with 1/ε∞ of exact exchange (DD-r²SCAN), the middle-range hybrid HISS and plain r²SCAN. Each has its own band edges and its own curves, along the line between the two charges' minima. A small v is a vacancy. These missed their lab check: 20 in HSE06, mostly in GaN, were too large by 0.17 eV on average (53% of their mean), as an offset and not a factor, though changes within a host were good to 28%."], "members": [{"member": "(+2/+1)", "note": "It lies on the hexagonal site of Si and the quasi-cubic site of C. Its own record has further notes.", "HSE06": 0.39, "DD-r²SCAN": 0.42, "HISS": 0.47, "r²SCAN": 0.37}, {"member": "(+1/0)", "note": "It lies on the hexagonal site of Si and the quasi-cubic site of C.", "HSE06": 0.82, "DD-r²SCAN": 0.86, "HISS": 0.95, "r²SCAN": 0.75}], "agreement": {"margin": 0.03, "all methods": {"on_each_member's_sign": {"disagree": 0}, "on_each_pair's_order": {"disagree": 0}}, "DD-r²SCAN against HSE06": {"on_each_member's_sign": {"disagree": 0}, "on_each_pair's_order": {"disagree": 0}, "mean_difference": 0.035, "mean_absolute_difference_as_percent_of_the_mean_size": 5.8}, "HISS against HSE06": {"on_each_member's_sign": {"disagree": 0}, "on_each_pair's_order": {"disagree": 0}, "mean_difference": 0.105, "mean_absolute_difference_as_percent_of_the_mean_size": 17.4, "mean_absolute_difference_in_changes_between_members_as_percent_of_their_mean_size": 11.6}, "r²SCAN against HSE06": {"on_each_member's_sign": {"disagree": 0}, "on_each_pair's_order": {"disagree": 0}, "mean_difference": -0.045, "mean_absolute_difference_as_percent_of_the_mean_size": 7.4, "mean_absolute_difference_in_changes_between_members_as_percent_of_their_mean_size": 11.6}}}, {"quantity": "the classical barrier to capturing an electron, in eV, where the level is in the gap and the curves give one under 2.5", "methods_and_checks": ["DFT, in supercells of 120 to 224 sites, with the screened hybrid HSE06, r²SCAN with 1/ε∞ of exact exchange (DD-r²SCAN), the middle-range hybrid HISS and plain r²SCAN. Each has its own band edges and its own curves, along the line between the two charges' minima. A small v is a vacancy. These missed their lab check: half of 16 in HSE06 were 0.12 to 2.3 eV where the measured activation energy is under 0.09, so a high one doesn't show that the real capture is slow."], "members": [{"member": "(+2/+1)", "note": "It lies on the hexagonal site of Si and the quasi-cubic site of C. Its own record has further notes. HSE06's, HISS's and r²SCAN's rest on an extended curve."}, {"member": "(+1/0)", "note": "It lies on the hexagonal site of Si and the quasi-cubic site of C. r²SCAN's rests on an extended curve.", "HSE06": 0.07, "HISS": 0.09, "r²SCAN": 0.01}]}, {"quantity": "the classical barrier to capturing a hole, in eV, where the level is in the gap and the curves give one under 2.5", "methods_and_checks": ["DFT, in supercells of 120 to 224 sites, with the screened hybrid HSE06, r²SCAN with 1/ε∞ of exact exchange (DD-r²SCAN), the middle-range hybrid HISS and plain r²SCAN. Each has its own band edges and its own curves, along the line between the two charges' minima. A small v is a vacancy. These missed their lab check: half of 16 in HSE06 were 0.12 to 2.3 eV where the measured activation energy is under 0.09, so a high one doesn't show that the real capture is slow."], "members": [{"member": "(+2/+1)", "note": "It lies on the hexagonal site of Si and the quasi-cubic site of C. Its own record has further notes."}, {"member": "(+1/0)", "note": "It lies on the hexagonal site of Si and the quasi-cubic site of C. HSE06's, DD-r²SCAN's and HISS's rest on an extended curve. In HISS the carrier moves to other atoms on the way to the valence band, and the curves follow it."}]}]}